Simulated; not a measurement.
{"formula": "K2Ni12As7", "space_group": "P-6", "property": "relaxed structure and formation energy", "method": {"name": "r²SCAN", "program": "dft", "known_error": "On compounds other than oxides and halides in our tests, it missed measured formation enthalpies by 0.06 eV per atom and volumes by 1.6% on average. Its competing phases and elements may have used any of our builds. Put on one zero, their energies agreed within 0.13 meV per atom in nine of ten, but about one magnetic run in fifty ended in another state."}, "notes": ["A learned potential took the relaxation's first steps, and DFT finished it. No distortion of lower symmetry was looked for, except any that an order of spins or orbitals brings, so the crystal may be unstable against one.", "The hull is built from a list of measured and predicted phases of these elements, in the same method. Most of those were relaxed by a learned potential and then loosely by DFT, which in a few left the potential's cell as it was.", "In our tests the cohesive energies of 22 transition metals missed by 0.4 eV per atom on average, and a compound carries its elements' errors in proportion.", "The states at the Fermi level are averaged over about 0.1 eV.", "A label such as K1 counts that element's sites, in the structure's order.", "The formation energy is relative to bcc K, ferromagnetic fcc Ni and black As (not its usual form).", "Our list of phases has no other structure of this formula, so none was compared."], "structure": {"cell": {"a": 9.474, "c": 3.797}, "sites": [["K", "1a", 0, 0, 0], ["K", "1d", "1/3", "2/3", 0.5], ["Ni", "3j", 0.1013, 0.3841, 0], ["Ni", "3j", 0.3919, 0.2079, 0], ["Ni", "3k", 0.0401, 0.7529, 0.5], ["Ni", "3k", 0.5566, 0.1291, 0.5], ["As", "1e", "2/3", "1/3", 0], ["As", "3j", 0.0668, 0.6211, 0], ["As", "3k", 0.2696, 0.0358, 0.5]], "relaxed_in": "r²SCAN", "before_relaxation": {"source": "a measured one from the Crystallography Open Database", "space_group": "P-6", "cell": {"a": 9.429, "c": 3.743}, "sites": [["K", "1a", 0, 0, 0], ["K", "1d", "1/3", "2/3", 0.5], ["Ni", "3j", 0.1004, 0.3856, 0], ["Ni", "3j", 0.3874, 0.2116, 0], ["Ni", "3k", 0.0471, 0.7608, 0.5], ["Ni", "3k", 0.5471, 0.1197, 0.5], ["As", "1e", "2/3", "1/3", 0], ["As", "3j", 0.0779, 0.6216, 0], ["As", "3k", 0.2558, 0.0388, 0.5]]}}, "values": {"formation_energy_eV_per_atom": -0.266, "energy_above_hull_meV_per_atom": 94, "cohesive_energy_eV_per_atom": 3.96, "band_gap_eV": 0.0, "states_at_fermi_level_per_eV_per_atom": 0.61, "unenhanced_sommerfeld_coefficient_mJ_per_K2_per_mol_of_atoms": 1.44, "density_g_per_cm3": 7.35, "volume_Å3_per_atom": 14.05, "magnetic_order": "none", "dimensions_of_bonding": 3, "is_polar": false, "nearest_neighbours_Å": {"Ni–As": 2.26, "K–As": 3.01}, "neighbours": {"K1": "6 As at 3.06 Å [KAs₆ trigonal prism; 3 more As at 3.94 Å]", "K2": "6 As at 3.01 Å [KAs₆ trigonal prism; 3 more As at 3.83 Å]", "Ni1": "4 As (2 at 2.34, 1 at 2.39 and 1 at 2.42 Å) and 3 Ni (1 at 2.57 and 2 at 2.76 Å) [NiAs₄ tetrahedron, angles 106 to 114°]", "Ni2": "4 As (1 at 2.26, 1 at 2.32 and 2 at 2.39 Å) and 7 Ni at 2.57 to 2.79 Å [NiAs₄ tetrahedron, angles 96 to 115°]", "Ni3": "4 As (2 at 2.35, 1 at 2.47 and 1 at 2.49 Å) and 5 Ni (2 at 2.66, 1 at 2.67 and 2 at 2.76 Å) [NiAs₄ tetrahedron, angles 107 to 114°]", "Ni4": "5 As (1 at 2.40, 2 at 2.53 and 2 at 2.65 Å) and 7 Ni at 2.67 to 2.91 Å", "As1": "9 Ni (3 at 2.26 and 6 at 2.53 Å)", "As2": "7 Ni at 2.32 to 2.65 Å and 2 K at 3.01 Å", "As3": "7 Ni at 2.34 to 2.49 Å and 2 K at 3.06 Å"}, "shortest_distances_of_other_pairs_Å": {"K–Ni": 3.12, "K–K": 3.8}, "lowest_mixture_of_other_formulas": [{"formula": "KNi8As4", "space_group": "I4/m", "share_of_atoms": 0.738, "formation_energy_eV_per_atom": -0.339, "structure_is_from": "our own calculations"}, {"formula": "KNi2As2", "space_group": "C2/m", "share_of_atoms": 0.192, "formation_energy_eV_per_atom": -0.459, "structure_is_from": "OQMD"}, {"formula": "Ni11As8", "space_group": "P4_12_12", "share_of_atoms": 0.07, "formation_energy_eV_per_atom": -0.309, "structure_is_from": "the Materials Project"}], "energy_above_that_mixture_meV_per_atom": 94}, "measured": ["Measured at an unlisted temperature: a = 9.429 Å and c = 3.743 Å (Somer et al., Zeitschrift für Kristallographie 195, 99, 1991; COD 8104516). The relaxed volume is 2.4% larger. In the measured cell, the relaxed fractional coordinates put every atom within 0.15 Å of its measured place. One K atom's 6 nearest As in the measured crystal lie at a mean of 2.93 Å, and in the relaxed one the same atoms lie at a mean of 3.06 Å. Either the calculation or the measurement may be at fault, since published coordinates are often much less sure than the cell.", "Measured: volume 13.72 Å³/atom (diffraction)."], "notes_on_the_results": {"notes": ["Through their 4 As, Ni1 and Ni3 each share edges with 5 Ni, and corners with 14 Ni (Ni–As–Ni 106 to 152°). Through its 4 As, Ni2 shares edges with 7 Ni, and corners with 12 Ni (Ni–As–Ni 105 to 152°). Through its 5 As, Ni4 shares edges with 11 Ni, and corners with 12 Ni (Ni–As–Ni 106 to 141°). That count leaves out K.", "The relaxed crystal is itself among the listed phases, one from the Materials Project, and the Materials Project or the COD lists a sample in its space group.", "No lower state came from starting with parallel or opposed spins."]}, "run_times": {"relaxation_and_ground_state": ["r²SCAN single point, 3 runs (21 atoms): from 19 s (160 k-points, light settings) to 54 s (54 k-points, spin-polarised) on 4 vCPUs (AMD EPYC), summing to 95 s.", "r²SCAN single point, 11 runs: from 17 s (21 atoms, 351 k-points) to 84 s (42 atoms, 80 k-points, spin-polarised, light settings) on 16 vCPUs (AMD EPYC), summing to 6.0 min.", "r²SCAN relaxation (21 atoms, 160 k-points, 5 steps): 22 s on 16 vCPUs (AMD EPYC).", "r²SCAN single point with band energies (21 atoms, 275 k-points, bands at 113 k-points): 45 s on 16 vCPUs (AMD EPYC).", "Together these used 2.0 vCPU-hours."]}}